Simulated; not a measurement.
{"formula": "LuTaO4", "space_group": "P2/c", "property": "infrared spectrum", "method": {"name": "r²SCAN, from the harmonic vibrations at Γ and the Born charges", "program": "dft", "known_error": "In our tests of r²SCAN on 200 measured infrared and Raman lines of 41 crystals, half of the frequencies were within 1.6% and nine in ten within 7%, soft ones worst, but no intensity was compared with a measurement."}, "notes": ["By symmetry, the optical modes are 8Ag + 10Bg, seen in Raman spectra alone; and 7Au + 8Bu, seen in infrared spectra alone.", "The lines are at their harmonic, transverse frequencies. Stability away from Γ wasn't calculated. Only some are described one by one, mostly the strongest. Intensities are areas, averaged over directions and for a mole of the formula as it's written. A relative one has the largest as 100, and is null where symmetry forbids the line. Brackets give the direction of the field that is absorbed. Only the main shares of the kinetic energy are given. A line with no motion named may still stretch bonds.", "The values leave out spin–orbit coupling.", "The remaining notes are on the crystal's structure and ground state.", "In a wide-gap oxide of Ti, V, Nb, Ta, Mo or W, the gap in r²SCAN is typically 0 to 15% below the measured edge of absorption, by our tests.", "With spin–orbit coupling a gap in r²SCAN is usually too narrow, so it needn't be nearer the real one than the gap without."], "caution": "Some of these results are doubtful; see the notes after them.", "values": {"infrared_active_lines": 15, "strongest_line_cm-1": 657, "its_intensity_km_per_mol": 1103, "total_intensity_km_per_mol": 5800, "highest_polar_longitudinal_frequency_cm-1": 830, "lines": [{"frequency_cm-1": 93, "symmetry": "Ag", "relative_intensity": null, "raman_active": true, "kinetic_energy": "Lu 55%, Ta 30%, O 16%"}, {"frequency_cm-1": 194, "symmetry": "Bu (⊥ b)", "relative_intensity": 25, "raman_active": false, "kinetic_energy": "O 92%"}, {"frequency_cm-1": 272, "symmetry": "Au (∥ b)", "relative_intensity": 32, "raman_active": false, "kinetic_energy": "O 95%"}, {"frequency_cm-1": 306, "symmetry": "Bu (⊥ b)", "relative_intensity": 81, "raman_active": false, "kinetic_energy": "O 88%", "motion": "stretches Ta–O"}, {"frequency_cm-1": 388, "symmetry": "Au (∥ b)", "relative_intensity": 58, "raman_active": false, "kinetic_energy": "O 93%"}, {"frequency_cm-1": 423, "symmetry": "Bu (⊥ b)", "relative_intensity": 43, "raman_active": false, "kinetic_energy": "O 96%"}, {"frequency_cm-1": 535, "symmetry": "Bu (⊥ b)", "relative_intensity": 91, "raman_active": false, "kinetic_energy": "O 90%", "motion": "stretches Ta–O"}, {"frequency_cm-1": 623, "symmetry": "Au (∥ b)", "relative_intensity": 46, "raman_active": false, "kinetic_energy": "O 97%", "motion": "stretches Ta–O"}, {"frequency_cm-1": 657, "symmetry": "Bu (⊥ b)", "relative_intensity": 100, "raman_active": false, "kinetic_energy": "O 92%", "motion": "stretches Ta–O"}, {"frequency_cm-1": 821, "symmetry": "Ag", "relative_intensity": null, "raman_active": true, "kinetic_energy": "O 98%", "motion": "stretches Ta–O"}], "all_absorbing_lines_cm-1": [109, 127, 152, 194, 260, 272, 306, 311, 388, 423, 535, 549, 623, 657, 799], "their_relative_intensities": [17, 3, 6, 25, 1, 32, 81, 7, 58, 43, 91, 6, 46, 100, 10]}, "structure": {"cell": {"a": 5.054, "b": 5.428, "c": 5.232, "beta": 96.04}, "sites": [["Lu", "2e", 0, 0.2309, 0.25], ["Ta", "2f", 0.5, 0.6967, 0.25], ["O", "4g", 0.2476, 0.0833, 0.595], ["O", "4g", 0.267, 0.4326, -0.0008]], "relaxed_in": "r²SCAN", "starting_structure": "a calculated one from the Materials Project"}, "ground_state": {"method": "r²SCAN", "program": "dft", "energy_above_hull_meV_per_atom": 0, "magnetic_order": "none"}, "notes_on_the_results": {"notes": ["The second strongest line, at 535 cm⁻¹, is 91% as strong as the strongest, so a small error could make them change places.", "The Born charges, as means over directions and each element's atoms, are 4.14 for Lu, 5.60 for Ta and −2.43 for O."]}, "run_times": {"this_property": ["r²SCAN DFPT Γ-point phonons, permittivity and Born charges with their ground state (12 atoms, 72 k-points, 288-point k-mesh for the field's response in a reduced basis): 5.5 min on 16 vCPUs (AMD EPYC)."]}}